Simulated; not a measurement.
{"formula": "AgInS2", "space_group": "P3m1", "property": "Bader charges", "method": {"name": "r²SCAN+rVV10, with Bader's analysis of the density", "program": "our DFT code", "known_error": "In our tests on over 100 crystals, our DFT code's and VASP's mean charges of an element differed by 0.01 e in the median, and by about 0.3 e at most, in perchlorates, where our DFT code's match a calculation with all the electrons."}, "notes": ["Sites are numbered by element in the order of the structure's list, and are given only where an element's atoms differ by 0.05 e or more.", "A Bader charge is not an oxidation state: in a salt it's usually smaller, and in an alloy it also counts how the atoms share the space.", "Our own script averages the atoms' charges, and gives any maximum of the density on a bond between two like atoms of a non-metal or metalloid to those atoms.", "Electrons between the atoms, as in an electride, count as an atom's unless the density has a maximum there.", "The remaining notes are on the crystal's structure and ground state.", "r²SCAN+rVV10 puts Cu's and Ag's filled d levels too high, so such a compound's gap is typically 0.6 to 1.1 eV too narrow, and can close."], "values": {"mean_charges_e": {"Ag": 0.42, "In": 1.29, "S": -0.86}, "charges_of_unlike_sites_e": {"S1": -0.9, "S2": -0.81}, "mean_basin_volumes_Å3": {"Ag": 21.9, "In": 20.0, "S": 27.9}}, "structure": {"cell": {"a": 4.083, "c": 6.771}, "sites": [["Ag", "1a", 0, 0, 0], ["In", "1b", "1/3", "2/3", 0.4651], ["S", "1a", 0, 0, 0.6197], ["S", "1b", "1/3", "2/3", 0.1148]], "relaxed_in": "r²SCAN+rVV10", "starting_structure": "a calculated one from the Materials Project"}, "ground_state": {"method": "r²SCAN+rVV10", "program": "our DFT code", "energy_above_hull_meV_per_atom": 112, "magnetic_order": "none"}, "notes_on_the_results": {"notes": ["The remaining notes are on the crystal's structure and ground state.", "The crystal lies 112 meV per atom above another structure of this formula, a measured one (COD 1509402) in space group I-42d."]}, "run_times": {"this_property": ["Our DFT code, r²SCAN+rVV10 single point with Bader charges (4 atoms, 2,560 k-points): 30 s on 4 vCPUs (AMD EPYC)."]}}